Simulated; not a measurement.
{"formula": "MnPd3Sn", "space_group": "C2/c", "property": "altermagnetism and spin splitting", "method": {"name": "r²SCAN", "program": "dft", "known_error": "Its classing of a given order agreed with a second analysis for all 137 antiferromagnets in our tests, so it is as sure as the calculated order and structure."}, "notes": ["In the calculated order, spins are opposed in half of the Mn–Mn pairs at 4.46 Å and in half at 4.62 Å. The real crystal's pattern can be another.", "The values leave out spin–orbit coupling.", "The remaining notes are on the crystal's structure and ground state.", "r²SCAN can give a metal moments that are too large, or that the real one lacks, and can choose the wrong order."], "caution": "The crystal's structure or ground state is in some doubt; see the notes after the results.", "structure": {"cell": {"a": 4.618, "b": 15.067, "c": 4.628, "beta": 96.3}, "sites": [["Mn", "4e", 0, 0.1433, 0.25], ["Pd", "4e", 0, 0.5555, 0.25], ["Pd", "4e", 0, 0.75, 0.25], ["Pd", "4e", 0, 0.946, 0.25], ["Sn", "4e", 0, 0.3547, 0.25]], "relaxed_in": "r²SCAN", "starting_structure": "a calculated one from the Alexandria database"}, "values": {"is_altermagnet": false, "largest_spin_moment_within_a_sphere_μB": 4.16}, "ground_state": {"method": "r²SCAN", "program": "dft", "energy_above_hull_meV_per_atom": 31, "magnetic_order": "antiferromagnetic"}, "notes_on_the_results": {"notes": ["It isn't an altermagnet, since a translation takes one spin's atoms to the other's, which makes the two spins' bands the same at every k-point. None of the orders that were searched is one.", "The remaining notes are on the crystal's structure and ground state.", "In its magnetic order, a distortion shifts atoms by up to 0.02 Å, which is averaged out in the structure that is given."]}}